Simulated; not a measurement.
{"material": "amorphous Hf₀.₉Y₀.₁O₁.₉₅ on GaN", "family": "amorphous insulators on GaN and silicon carbide", "design": {"channel": "GaN", "host": "Hf", "guest": "Y", "share": 0.1, "nitrogen": 0}, "what": "one periodic stack of amorphous Hf₀.₉Y₀.₁O₁.₉₅ and GaN(0001), with two interfaces", "formula": "Ga120Hf32Y4H18N120O79", "method": "Quenched from the melt with the learned potential PET-MAD, and partly relaxed in r²SCAN with the channel's inner planes held. The barriers use this stack's line-up, HSE06 edges for the channel, and dielectric-dependent PBE0 edges for the vibrating glass. The channel is two mirrored halves, whose backs are capped with hydrogen and face each other across a gap.", "check_against_measurements": {"summary": "Barriers for holes were compared with 18 photoemission values from three groups, mostly of simple oxides on GaN. A change of insulator within one group's values was 0.63 eV off, against 1.03 eV for predicting no change, but among the metal oxides alone it was hardly better than predicting no change. Barriers for electrons failed the same check (1.6 eV off, no better than no change), and oxynitrides, the interface's own dipole and the other properties are unchecked.", "properties": {"barrier for holes": {"bar": "missed, with an error in a change of 0.63 eV, where 0.5 was allowed and predicting no change gives 1.03", "least_change_taken_as_resolved": "0.65 eV"}}, "failed": {"barrier for electrons": "an error in a change of 1.63 eV, against a bar of 0.50 and 1.60 for predicting no change"}}, "caveats": ["The hybrid's gaps of these glasses can miss those of real films by about 2 eV either way. Silica's is 9.9 eV against a measured 8.9 (Afanas'ev and Stesmans, 2000), and MgO's barriers on GaN are 2.3 eV for holes and 0.1 for electrons, against a measured 1.2 and 2.8 (Supardan and colleagues, 2019)."], "caution": "Some of these results are doubtful; see the notes after them.", "against_photoemission": "This very pair wasn't compared. In the check's HfO₂ on GaN, the barrier for holes is 0.31 eV above the median of 2 series of measurements (whose values span 1.3 eV). This design may miss by another amount.", "quench_ps": 13.8, "barriers_ev": {"electrons": 2.484, "holes": 0.53}, "r2scan_gap_at_one_k_point_ev": 2.081, "largest_force_left_ev_angstrom": 0.079, "structure_from_learned_potential": {"lattice_angstrom": [[9.567, 5.524, 0.0], [-9.567, 5.524, 0.0], [0.0, 0.0, 45.821]], "sites_fractional": [["Ga", 0.9961, 0.496, 0.6064], ["Ga", 0.1647, 0.8293, 0.613], ["Ga", 0.9954, 0.995, 0.6121], ["Ga", 0.1605, 0.3253, 0.6118], ["Ga", 0.3341, 0.6614, 0.6111], ["Ga", 0.3277, 0.16, 0.6131], ["Ga", 0.4942, 0.4923, 0.6097], ["Ga", 0.6593, 0.8268, 0.6115], ["Ga", 0.4964, 0.9922, 0.6119], ["Ga", 0.6596, 0.3225, 0.6117], ["Ga", 0.8249, 0.6647, 0.6148], ["Ga", 0.8251, 0.1592, 0.6145], ["N", 0.165, 0.662, 0.5988], ["N", 0.3312, 0.9944, 0.5984], ["N", 0.1606, 0.1606, 0.5981], ["N", 0.3256, 0.4916, 0.5972], ["N", 0.4956, 0.8279, 0.597], ["N", 0.4953, 0.3245, 0.5977], ["N", 0.6617, 0.6612, 0.5977], ["N", 0.8294, 0.9967, 0.5991], ["N", 0.6636, 0.1596, 0.598], ["N", 0.8283, 0.4978, 0.6002], ["N", 0.9943, 0.8263, 0.5992], ["N", 0.9925, 0.3267, 0.599], ["Ga", 0.1681, 0.6679, 0.5551], ["Ga", 0.3336, 0.9998, 0.5559], ["Ga", 0.1663, 0.1656, 0.5556], ["Ga", 0.3324, 0.499, 0.5551], ["Ga", 0.5, 0.8333, 0.555], ["Ga", 0.4988, 0.3314, 0.5554], ["Ga", 0.6665, 0.6664, 0.5554], ["Ga", 0.8331, 0.9999, 0.5561], ["Ga", 0.6665, 0.1653, 0.5556], ["Ga", 0.8311, 0.5003, 0.5555], ["Ga", 0.9991, 0.8324, 0.5562], ["Ga", 0.9989, 0.3307, 0.5553], ["N", 0.0, 0.5, 0.5417], ["N", 0.1667, 0.8333, 0.5417], ["N", 0.0, 0.0, 0.5417], ["N", 0.1667, 0.3333, 0.5417], ["N", 0.3333, 0.6667, 0.5417], ["N", 0.3333, 0.1667, 0.5417], ["N", 0.5, 0.5, 0.5417], ["N", 0.6667, 0.8333, 0.5417], ["N", 0.5, 0.0, 0.5417], ["N", 0.6667, 0.3333, 0.5417], ["N", 0.8333, 0.6667, 0.5417], ["N", 0.8333, 0.1667, 0.5417], ["Ga", 0.0, 0.5, 0.499], ["Ga", 0.1667, 0.8333, 0.499], ["Ga", 0.0, 0.0, 0.499], ["Ga", 0.1667, 0.3333, 0.499], ["Ga", 0.3333, 0.6667, 0.499], ["Ga", 0.3333, 0.1667, 0.499], ["Ga", 0.5, 0.5, 0.499], ["Ga", 0.6667, 0.8333, 0.499], ["Ga", 0.5, 0.0, 0.499], ["Ga", 0.6667, 0.3333, 0.499], ["Ga", 0.8333, 0.6667, 0.499], ["Ga", 0.8333, 0.1667, 0.499], ["N", 0.1667, 0.6667, 0.485], ["N", 0.3333, 1.0, 0.485], ["N", 0.1667, 0.1667, 0.485], ["N", 0.3333, 0.5, 0.485], ["N", 0.5, 0.8333, 0.485], ["N", 0.5, 0.3333, 0.485], ["N", 0.6667, 0.6667, 0.485], ["N", 0.8333, 1.0, 0.485], ["N", 0.6667, 0.1667, 0.485], ["N", 0.8333, 0.5, 0.485], ["N", 0.0, 0.8333, 0.485], ["N", 1.0, 0.3333, 0.485], ["Ga", 0.1667, 0.6667, 0.4423], ["Ga", 0.3333, 1.0, 0.4423], ["Ga", 0.1667, 0.1667, 0.4423], ["Ga", 0.3333, 0.5, 0.4423], ["Ga", 0.5, 0.8333, 0.4423], ["Ga", 0.5, 0.3333, 0.4423], ["Ga", 0.6667, 0.6667, 0.4423], ["Ga", 0.8333, 1.0, 0.4423], ["Ga", 0.6667, 0.1667, 0.4423], ["Ga", 0.8333, 0.5, 0.4423], ["Ga", 0.0, 0.8333, 0.4423], ["Ga", 1.0, 0.3333, 0.4423], ["N", 0.0, 0.5, 0.4283], ["N", 0.1667, 0.8333, 0.4283], ["N", 0.0, 0.0, 0.4283], ["N", 0.1667, 0.3333, 0.4283], ["N", 0.3333, 0.6667, 0.4283], ["N", 0.3333, 0.1667, 0.4283], ["N", 0.5, 0.5, 0.4283], ["N", 0.6667, 0.8333, 0.4283], ["N", 0.5, 0.0, 0.4283], ["N", 0.6667, 0.3333, 0.4283], ["N", 0.8333, 0.6667, 0.4283], ["N", 0.8333, 0.1667, 0.4283], ["Ga", 0.0, 0.5, 0.3856], ["Ga", 0.1667, 0.8333, 0.3856], ["Ga", 0.0, 0.0, 0.3856], ["Ga", 0.1667, 0.3333, 0.3856], ["Ga", 0.3333, 0.6667, 0.3856], ["Ga", 0.3333, 0.1667, 0.3856], ["Ga", 0.5, 0.5, 0.3856], ["Ga", 0.6667, 0.8333, 0.3856], ["Ga", 0.5, 0.0, 0.3856], ["Ga", 0.6667, 0.3333, 0.3856], ["Ga", 0.8333, 0.6667, 0.3856], ["Ga", 0.8333, 0.1667, 0.3856], ["N", 0.1667, 0.6667, 0.3716], ["N", 0.3333, 1.0, 0.3716], ["N", 0.1667, 0.1667, 0.3716], ["N", 0.3333, 0.5, 0.3716], ["N", 0.5, 0.8333, 0.3716], ["N", 0.5, 0.3333, 0.3716], ["N", 0.6667, 0.6667, 0.3716], ["N", 0.8333, 1.0, 0.3716], ["N", 0.6667, 0.1667, 0.3716], ["N", 0.8333, 0.5, 0.3716], ["N", 0.0, 0.8333, 0.3716], ["N", 1.0, 0.3333, 0.3716], ["H", 0.3333, 1.0, 0.3494], ["H", 0.1667, 0.1667, 0.3494], ["H", 0.3333, 0.5, 0.3494], ["H", 0.5, 0.8333, 0.3494], ["H", 0.6667, 0.6667, 0.3494], ["H", 0.6667, 0.1667, 0.3494], ["H", 0.8333, 0.5, 0.3494], ["H", 0.0, 0.8333, 0.3494], ["H", 1.0, 0.3333, 0.3494], ["Ga", 0.9964, 0.4965, 0.002], ["Ga", 0.1652, 0.8289, 0.9974], ["Ga", 0.0012, 0.9977, 0.9998], ["Ga", 0.1604, 0.3249, 0.0016], ["Ga", 0.3293, 0.6606, 0.9982], ["Ga", 0.3331, 0.1647, 0.0], ["Ga", 0.4997, 0.4985, 0.0074], ["Ga", 0.6682, 0.8371, 0.9952], ["Ga", 0.4955, 0.9895, 0.9977], ["Ga", 0.6676, 0.3333, 0.9999], ["Ga", 0.8342, 0.6653, 0.0004], ["Ga", 0.83, 0.1628, 0.0008], ["N", 0.1655, 0.6636, 0.0137], ["N", 0.333, 0.9969, 0.0124], ["N", 0.1676, 0.1628, 0.0148], ["N", 0.3298, 0.4951, 0.0135], ["N", 0.4992, 0.8261, 0.0127], ["N", 0.4997, 0.3311, 0.0146], ["N", 0.6663, 0.6692, 0.0125], ["N", 0.833, 0.9968, 0.0134], ["N", 0.6598, 0.1614, 0.0128], ["N", 0.83, 0.4984, 0.0151], ["N", 0.0015, 0.8307, 0.0136], ["N", 0.9965, 0.3294, 0.0151], ["Ga", 0.1669, 0.6671, 0.0563], ["Ga", 0.3334, 0.9988, 0.0557], ["Ga", 0.1666, 0.1656, 0.057], ["Ga", 0.3312, 0.5, 0.0573], ["Ga", 0.5006, 0.8326, 0.0556], ["Ga", 0.5, 0.3312, 0.0576], ["Ga", 0.6689, 0.67, 0.0567], ["Ga", 0.8333, 0.9992, 0.0561], ["Ga", 0.6652, 0.1654, 0.0561], ["Ga", 0.8329, 0.4999, 0.0571], ["Ga", 0.0014, 0.8335, 0.0562], ["Ga", 0.9991, 0.3326, 0.0572], ["N", 0.0, 0.5, 0.0706], ["N", 0.1667, 0.8333, 0.0706], ["N", 0.0, 0.0, 0.0706], ["N", 0.1667, 0.3333, 0.0706], ["N", 0.3333, 0.6667, 0.0706], ["N", 0.3333, 0.1667, 0.0706], ["N", 0.5, 0.5, 0.0706], ["N", 0.6667, 0.8333, 0.0706], ["N", 0.5, 0.0, 0.0706], ["N", 0.6667, 0.3333, 0.0706], ["N", 0.8333, 0.6667, 0.0706], ["N", 0.8333, 0.1667, 0.0706], ["Ga", 0.0, 0.5, 0.1134], ["Ga", 0.1667, 0.8333, 0.1134], ["Ga", 0.0, 0.0, 0.1134], ["Ga", 0.1667, 0.3333, 0.1134], ["Ga", 0.3333, 0.6667, 0.1134], ["Ga", 0.3333, 0.1667, 0.1134], ["Ga", 0.5, 0.5, 0.1134], ["Ga", 0.6667, 0.8333, 0.1134], ["Ga", 0.5, 0.0, 0.1134], ["Ga", 0.6667, 0.3333, 0.1134], ["Ga", 0.8333, 0.6667, 0.1134], ["Ga", 0.8333, 0.1667, 0.1134], ["N", 0.1667, 0.6667, 0.1273], ["N", 0.3333, 1.0, 0.1273], ["N", 0.1667, 0.1667, 0.1273], ["N", 0.3333, 0.5, 0.1273], ["N", 0.5, 0.8333, 0.1273], ["N", 0.5, 0.3333, 0.1273], ["N", 0.6667, 0.6667, 0.1273], ["N", 0.8333, 1.0, 0.1273], ["N", 0.6667, 0.1667, 0.1273], ["N", 0.8333, 0.5, 0.1273], ["N", 0.0, 0.8333, 0.1273], ["N", 1.0, 0.3333, 0.1273], ["Ga", 0.1667, 0.6667, 0.17], ["Ga", 0.3333, 1.0, 0.17], ["Ga", 0.1667, 0.1667, 0.17], ["Ga", 0.3333, 0.5, 0.17], ["Ga", 0.5, 0.8333, 0.17], ["Ga", 0.5, 0.3333, 0.17], ["Ga", 0.6667, 0.6667, 0.17], ["Ga", 0.8333, 1.0, 0.17], ["Ga", 0.6667, 0.1667, 0.17], ["Ga", 0.8333, 0.5, 0.17], ["Ga", 0.0, 0.8333, 0.17], ["Ga", 1.0, 0.3333, 0.17], ["N", 0.0, 0.5, 0.184], ["N", 0.1667, 0.8333, 0.184], ["N", 0.0, 0.0, 0.184], ["N", 0.1667, 0.3333, 0.184], ["N", 0.3333, 0.6667, 0.184], ["N", 0.3333, 0.1667, 0.184], ["N", 0.5, 0.5, 0.184], ["N", 0.6667, 0.8333, 0.184], ["N", 0.5, 0.0, 0.184], ["N", 0.6667, 0.3333, 0.184], ["N", 0.8333, 0.6667, 0.184], ["N", 0.8333, 0.1667, 0.184], ["Ga", 0.0, 0.5, 0.2267], ["Ga", 0.1667, 0.8333, 0.2267], ["Ga", 0.0, 0.0, 0.2267], ["Ga", 0.1667, 0.3333, 0.2267], ["Ga", 0.3333, 0.6667, 0.2267], ["Ga", 0.3333, 0.1667, 0.2267], ["Ga", 0.5, 0.5, 0.2267], ["Ga", 0.6667, 0.8333, 0.2267], ["Ga", 0.5, 0.0, 0.2267], ["Ga", 0.6667, 0.3333, 0.2267], ["Ga", 0.8333, 0.6667, 0.2267], ["Ga", 0.8333, 0.1667, 0.2267], ["N", 0.1667, 0.6667, 0.2407], ["N", 0.3333, 1.0, 0.2407], ["N", 0.1667, 0.1667, 0.2407], ["N", 0.3333, 0.5, 0.2407], ["N", 0.5, 0.8333, 0.2407], ["N", 0.5, 0.3333, 0.2407], ["N", 0.6667, 0.6667, 0.2407], ["N", 0.8333, 1.0, 0.2407], ["N", 0.6667, 0.1667, 0.2407], ["N", 0.8333, 0.5, 0.2407], ["N", 0.0, 0.8333, 0.2407], ["N", 1.0, 0.3333, 0.2407], ["H", 0.3333, 1.0, 0.263], ["H", 0.1667, 0.1667, 0.263], ["H", 0.3333, 0.5, 0.263], ["H", 0.5, 0.8333, 0.263], ["H", 0.6667, 0.6667, 0.263], ["H", 0.6667, 0.1667, 0.263], ["H", 0.8333, 0.5, 0.263], ["H", 0.0, 0.8333, 0.263], ["H", 1.0, 0.3333, 0.263], ["O", 0.8207, 0.1648, 0.6555], ["O", 0.3275, 0.8025, 0.7712], ["O", 0.9643, 0.4952, 0.7405], ["O", 0.6507, 0.2996, 0.6515], ["O", 0.903, 0.8333, 0.8178], ["O", 0.4449, 0.6536, 0.8602], ["Hf", 0.3482, 0.4549, 0.7417], ["Hf", 0.0501, 0.5398, 0.8698], ["O", 0.7913, 0.2035, 0.712], ["Hf", 0.6349, 0.148, 0.6797], ["O", 0.5898, 0.2652, 0.7058], ["O", 0.8358, 0.6667, 0.9603], ["Hf", 0.3278, 0.2031, 0.8584], ["O", 0.2504, 0.2504, 0.747], ["O", 0.1303, 0.2962, 0.9621], ["O", 0.0326, 0.6621, 0.7827], ["O", 0.3125, 0.0097, 0.8643], ["Hf", 0.1684, 0.162, 0.935], ["O", 0.46, 0.4734, 0.7051], ["Hf", 0.1409, 0.5524, 0.7168], ["O", 0.1838, 0.3817, 0.7068], ["O", 0.2123, 0.5179, 0.7559], ["O", 0.4331, 0.1891, 0.821], ["Hf", 0.9585, 0.1268, 0.8837], ["O", 0.6141, 0.0186, 0.7736], ["Hf", 0.8925, 0.2465, 0.825], ["O", 0.2133, 0.7151, 0.8949], ["O", 0.6944, 0.8663, 0.9551], ["O", 0.8938, 0.9163, 0.7623], ["O", 0.1118, 0.1249, 0.8522], ["Hf", 0.9698, 0.6933, 0.7413], ["O", 0.3105, 0.6416, 0.9581], ["O", 0.968, 0.8452, 0.706], ["O", 0.4867, 0.9651, 0.7072], ["O", 0.9688, 0.4694, 0.9097], ["O", 0.8382, 0.0508, 0.8463], ["O", 0.1252, 0.8871, 0.7547], ["O", 0.3089, 0.3325, 0.8236], ["O", 0.8758, 0.6614, 0.9039], ["Y", 0.8572, 0.8346, 0.9275], ["Hf", 0.343, 0.8532, 0.8622], ["Hf", 0.3194, 0.9335, 0.7397], ["O", 0.6805, 0.8612, 0.7038], ["O", 0.8426, 0.1924, 0.9078], ["O", 0.9986, 0.4322, 0.8056], ["Y", 0.8289, 0.4981, 0.8033], ["O", 0.3448, 0.191, 0.9596], ["Hf", 0.7166, 0.5473, 0.871], ["O", 0.686, 0.3137, 0.7726], ["O", 0.6614, 0.361, 0.9601], ["O", 0.793, 0.6163, 0.7665], ["O", 0.1492, 0.3239, 0.6523], ["O", 0.4884, 0.9382, 0.827], ["Hf", 0.3288, 0.4805, 0.6735], ["Hf", 0.1733, 0.6086, 0.7938], ["O", 0.4998, 0.8814, 0.8932], ["O", 0.4717, 0.4647, 0.649], ["Hf", 0.4652, 0.533, 0.8301], ["Hf", 0.0891, 0.041, 0.7424], ["O", 0.1858, 0.8215, 0.9575], ["Hf", 0.5576, 0.1315, 0.7992], ["O", 0.4887, 0.945, 0.9576], ["O", 0.0093, 0.4418, 0.6844], ["O", 0.7906, 0.5376, 0.7129], ["O", 0.3614, 0.6572, 0.6507], ["O", 0.0133, 0.3433, 0.8602], ["O", 0.7212, 0.255, 0.8249], ["Hf", 0.6271, 0.8309, 0.8653], ["O", 0.517, 0.98, 0.6521], ["Y", 0.6241, 0.4536, 0.6805], ["O", 0.247, 0.0422, 0.7127], ["Y", 0.7645, 0.9992, 0.7442], ["O", 0.1485, 0.0879, 0.7881], ["O", 0.1098, 0.281, 0.9098], ["O", 0.0323, 0.0185, 0.9058], ["O", 0.5004, 0.4128, 0.8623], ["O", 0.8811, 0.5328, 0.8523], ["O", 0.7653, 0.9473, 0.9002], ["Hf", 0.5017, 0.8194, 0.6812], ["O", 0.9627, 0.4696, 0.9626], ["O", 0.1911, 0.682, 0.8379], ["O", 0.3632, 0.6167, 0.8039], ["O", 0.6166, 0.7802, 0.7636], ["O", 0.6712, 0.5662, 0.8217], ["Hf", 0.8372, 0.5186, 0.9347], ["O", 0.9817, 0.9748, 0.6536], ["Hf", 0.5095, 0.2519, 0.9285], ["Hf", 0.5014, 0.8179, 0.7923], ["O", 0.1656, 0.7434, 0.7174], ["O", 0.1612, 0.8238, 0.6525], ["O", 0.3603, 0.6456, 0.7041], ["O", 0.6622, 0.4182, 0.9067], ["O", 0.7023, 0.7137, 0.878], ["Hf", 0.7599, 0.3599, 0.7327], ["O", 0.9725, 0.0986, 0.7138], ["O", 0.8186, 0.1658, 0.9604], ["O", 0.023, 0.9994, 0.96], ["O", 0.2891, 0.1287, 0.6516], ["O", 0.7865, 0.6632, 0.6552], ["Hf", 0.9931, 0.0328, 0.8162], ["O", 0.9198, 0.1408, 0.7927], ["O", 0.3351, 0.2157, 0.9041], ["O", 0.6548, 0.8237, 0.6515], ["O", 0.5677, 0.1265, 0.9172], ["Hf", 0.6717, 0.0233, 0.9292], ["Hf", 0.9867, 0.2533, 0.6854], ["Hf", 0.984, 0.3247, 0.937], ["O", 0.631, 0.7845, 0.8206], ["Hf", 0.8182, 0.834, 0.6781], ["O", 0.4085, 0.1059, 0.7669], ["Hf", 0.3477, 0.2452, 0.7871], ["Hf", 0.1547, 0.9691, 0.6746], ["O", 0.4588, 0.4518, 0.7758], ["Hf", 0.7486, 0.7411, 0.7894], ["Hf", 0.3148, 0.7892, 0.9354]]}, "structure_after_r2scan": {"lattice_angstrom": [[9.567, 5.524, 0.0], [-9.567, 5.524, 0.0], [0.0, 0.0, 45.821]], "sites_fractional": [["Ga", 0.9989, 0.4993, 0.6074], ["Ga", 0.1676, 0.8334, 0.6139], ["Ga", 0.9987, 0.9988, 0.6127], ["Ga", 0.1648, 0.3303, 0.6126], ["Ga", 0.3372, 0.6665, 0.612], ["Ga", 0.3302, 0.1631, 0.6134], ["Ga", 0.4969, 0.4953, 0.61], ["Ga", 0.662, 0.8295, 0.6121], ["Ga", 0.5011, 0.9975, 0.6128], ["Ga", 0.6625, 0.3267, 0.6121], ["Ga", 0.8282, 0.6685, 0.615], ["Ga", 0.8295, 0.1642, 0.6153], ["N", 0.1675, 0.6656, 0.5992], ["N", 0.3346, 0.9976, 0.5987], ["N", 0.1632, 0.1647, 0.5984], ["N", 0.329, 0.4967, 0.5976], ["N", 0.4991, 0.8324, 0.5975], ["N", 0.4975, 0.3275, 0.5978], ["N", 0.6644, 0.6644, 0.5978], ["N", 0.832, 0.0001, 0.5996], ["N", 0.6677, 0.1642, 0.5983], ["N", 0.8312, 0.5013, 0.6001], ["N", 0.9975, 0.8304, 0.5994], ["N", 0.9963, 0.3305, 0.5992], ["Ga", 0.1684, 0.6683, 0.5556], ["Ga", 0.3341, 0.0002, 0.5563], ["Ga", 0.1665, 0.1662, 0.556], ["Ga", 0.3326, 0.4996, 0.5555], ["Ga", 0.5004, 0.8339, 0.5555], ["Ga", 0.499, 0.3317, 0.5556], ["Ga", 0.6668, 0.6669, 0.5557], ["Ga", 0.8333, 0.0004, 0.5565], ["Ga", 0.6669, 0.1657, 0.556], ["Ga", 0.8316, 0.5008, 0.5559], ["Ga", 0.9995, 0.8329, 0.5565], ["Ga", 0.9993, 0.3312, 0.5557], ["N", 0.0, 0.5, 0.5417], ["N", 0.1667, 0.8333, 0.5417], ["N", 0.0, 0.0, 0.5417], ["N", 0.1667, 0.3333, 0.5417], ["N", 0.3333, 0.6667, 0.5417], ["N", 0.3333, 0.1667, 0.5417], ["N", 0.5, 0.5, 0.5417], ["N", 0.6667, 0.8333, 0.5417], ["N", 0.5, 0.0, 0.5417], ["N", 0.6667, 0.3333, 0.5417], ["N", 0.8333, 0.6667, 0.5417], ["N", 0.8333, 0.1667, 0.5417], ["Ga", 0.0, 0.5, 0.499], ["Ga", 0.1667, 0.8333, 0.499], ["Ga", 0.0, 0.0, 0.499], ["Ga", 0.1667, 0.3333, 0.499], ["Ga", 0.3333, 0.6667, 0.499], ["Ga", 0.3333, 0.1667, 0.499], ["Ga", 0.5, 0.5, 0.499], ["Ga", 0.6667, 0.8333, 0.499], ["Ga", 0.5, 0.0, 0.499], ["Ga", 0.6667, 0.3333, 0.499], ["Ga", 0.8333, 0.6667, 0.499], ["Ga", 0.8333, 0.1667, 0.499], ["N", 0.1667, 0.6667, 0.485], ["N", 0.3333, 1.0, 0.485], ["N", 0.1667, 0.1667, 0.485], ["N", 0.3333, 0.5, 0.485], ["N", 0.5, 0.8333, 0.485], ["N", 0.5, 0.3333, 0.485], ["N", 0.6667, 0.6667, 0.485], ["N", 0.8333, 1.0, 0.485], ["N", 0.6667, 0.1667, 0.485], ["N", 0.8333, 0.5, 0.485], ["N", 0.0, 0.8333, 0.485], ["N", 1.0, 0.3333, 0.485], ["Ga", 0.1667, 0.6667, 0.4423], ["Ga", 0.3333, 1.0, 0.4423], ["Ga", 0.1667, 0.1667, 0.4423], ["Ga", 0.3333, 0.5, 0.4423], ["Ga", 0.5, 0.8333, 0.4423], ["Ga", 0.5, 0.3333, 0.4423], ["Ga", 0.6667, 0.6667, 0.4423], ["Ga", 0.8333, 1.0, 0.4423], ["Ga", 0.6667, 0.1667, 0.4423], ["Ga", 0.8333, 0.5, 0.4423], ["Ga", 0.0, 0.8333, 0.4423], ["Ga", 1.0, 0.3333, 0.4423], ["N", 0.0, 0.5, 0.4283], ["N", 0.1667, 0.8333, 0.4283], ["N", 0.0, 0.0, 0.4283], ["N", 0.1667, 0.3333, 0.4283], ["N", 0.3333, 0.6667, 0.4283], ["N", 0.3333, 0.1667, 0.4283], ["N", 0.5, 0.5, 0.4283], ["N", 0.6667, 0.8333, 0.4283], ["N", 0.5, 0.0, 0.4283], ["N", 0.6667, 0.3333, 0.4283], ["N", 0.8333, 0.6667, 0.4283], ["N", 0.8333, 0.1667, 0.4283], ["Ga", 0.0, 0.5, 0.3856], ["Ga", 0.1667, 0.8333, 0.3856], ["Ga", 0.0, 0.0, 0.3856], ["Ga", 0.1667, 0.3333, 0.3856], ["Ga", 0.3333, 0.6667, 0.3856], ["Ga", 0.3333, 0.1667, 0.3856], ["Ga", 0.5, 0.5, 0.3856], ["Ga", 0.6667, 0.8333, 0.3856], ["Ga", 0.5, 0.0, 0.3856], ["Ga", 0.6667, 0.3333, 0.3856], ["Ga", 0.8333, 0.6667, 0.3856], ["Ga", 0.8333, 0.1667, 0.3856], ["N", 0.1667, 0.6667, 0.3716], ["N", 0.3333, 1.0, 0.3716], ["N", 0.1667, 0.1667, 0.3716], ["N", 0.3333, 0.5, 0.3716], ["N", 0.5, 0.8333, 0.3716], ["N", 0.5, 0.3333, 0.3716], ["N", 0.6667, 0.6667, 0.3716], ["N", 0.8333, 1.0, 0.3716], ["N", 0.6667, 0.1667, 0.3716], ["N", 0.8333, 0.5, 0.3716], ["N", 0.0, 0.8333, 0.3716], ["N", 1.0, 0.3333, 0.3716], ["H", 0.3333, 1.0, 0.3494], ["H", 0.1667, 0.1667, 0.3494], ["H", 0.3333, 0.5, 0.3494], ["H", 0.5, 0.8333, 0.3494], ["H", 0.6667, 0.6667, 0.3494], ["H", 0.6667, 0.1667, 0.3494], ["H", 0.8333, 0.5, 0.3494], ["H", 0.0, 0.8333, 0.3494], ["H", 1.0, 0.3333, 0.3494], ["Ga", 0.9991, 0.5021, 0.0023], ["Ga", 0.1693, 0.8347, 0.9977], ["Ga", 0.0061, 0.004, 0.9991], ["Ga", 0.164, 0.3307, 0.0016], ["Ga", 0.3331, 0.6669, 0.9981], ["Ga", 0.3367, 0.1705, 0.9996], ["Ga", 0.5027, 0.503, 0.0069], ["Ga", 0.6723, 0.8441, 0.9945], ["Ga", 0.5004, 0.9967, 0.9977], ["Ga", 0.6715, 0.3406, 0.9997], ["Ga", 0.8376, 0.6716, 0.0001], ["Ga", 0.8349, 0.1695, 0.0001], ["N", 0.1691, 0.6689, 0.0138], ["N", 0.337, 0.0028, 0.0124], ["N", 0.1715, 0.1686, 0.0148], ["N", 0.3334, 0.5009, 0.0136], ["N", 0.503, 0.8322, 0.0126], ["N", 0.5029, 0.336, 0.0147], ["N", 0.6691, 0.6744, 0.0123], ["N", 0.8373, 0.0029, 0.0131], ["N", 0.6645, 0.1681, 0.0126], ["N", 0.8333, 0.5047, 0.0153], ["N", 0.0053, 0.8367, 0.0136], ["N", 0.9999, 0.3349, 0.0152], ["Ga", 0.1673, 0.6678, 0.0562], ["Ga", 0.3339, 0.9998, 0.0555], ["Ga", 0.167, 0.1661, 0.0567], ["Ga", 0.3316, 0.5006, 0.0571], ["Ga", 0.5012, 0.8334, 0.0553], ["Ga", 0.5002, 0.3318, 0.0574], ["Ga", 0.6693, 0.6707, 0.0564], ["Ga", 0.8338, 0.0001, 0.0557], ["Ga", 0.6658, 0.1662, 0.0558], ["Ga", 0.8331, 0.5006, 0.057], ["Ga", 0.0019, 0.8344, 0.056], ["Ga", 0.9992, 0.333, 0.0571], ["N", 0.0, 0.5, 0.0706], ["N", 0.1667, 0.8333, 0.0706], ["N", 0.0, 0.0, 0.0706], ["N", 0.1667, 0.3333, 0.0706], ["N", 0.3333, 0.6667, 0.0706], ["N", 0.3333, 0.1667, 0.0706], ["N", 0.5, 0.5, 0.0706], ["N", 0.6667, 0.8333, 0.0706], ["N", 0.5, 0.0, 0.0706], ["N", 0.6667, 0.3333, 0.0706], ["N", 0.8333, 0.6667, 0.0706], ["N", 0.8333, 0.1667, 0.0706], ["Ga", 0.0, 0.5, 0.1134], ["Ga", 0.1667, 0.8333, 0.1134], ["Ga", 0.0, 0.0, 0.1134], ["Ga", 0.1667, 0.3333, 0.1134], ["Ga", 0.3333, 0.6667, 0.1134], ["Ga", 0.3333, 0.1667, 0.1134], ["Ga", 0.5, 0.5, 0.1134], ["Ga", 0.6667, 0.8333, 0.1134], ["Ga", 0.5, 0.0, 0.1134], ["Ga", 0.6667, 0.3333, 0.1134], ["Ga", 0.8333, 0.6667, 0.1134], ["Ga", 0.8333, 0.1667, 0.1134], ["N", 0.1667, 0.6667, 0.1273], ["N", 0.3333, 1.0, 0.1273], ["N", 0.1667, 0.1667, 0.1273], ["N", 0.3333, 0.5, 0.1273], ["N", 0.5, 0.8333, 0.1273], ["N", 0.5, 0.3333, 0.1273], ["N", 0.6667, 0.6667, 0.1273], ["N", 0.8333, 1.0, 0.1273], ["N", 0.6667, 0.1667, 0.1273], ["N", 0.8333, 0.5, 0.1273], ["N", 0.0, 0.8333, 0.1273], ["N", 1.0, 0.3333, 0.1273], ["Ga", 0.1667, 0.6667, 0.17], ["Ga", 0.3333, 1.0, 0.17], ["Ga", 0.1667, 0.1667, 0.17], ["Ga", 0.3333, 0.5, 0.17], ["Ga", 0.5, 0.8333, 0.17], ["Ga", 0.5, 0.3333, 0.17], ["Ga", 0.6667, 0.6667, 0.17], ["Ga", 0.8333, 1.0, 0.17], ["Ga", 0.6667, 0.1667, 0.17], ["Ga", 0.8333, 0.5, 0.17], ["Ga", 0.0, 0.8333, 0.17], ["Ga", 1.0, 0.3333, 0.17], ["N", 0.0, 0.5, 0.184], ["N", 0.1667, 0.8333, 0.184], ["N", 0.0, 0.0, 0.184], ["N", 0.1667, 0.3333, 0.184], ["N", 0.3333, 0.6667, 0.184], ["N", 0.3333, 0.1667, 0.184], ["N", 0.5, 0.5, 0.184], ["N", 0.6667, 0.8333, 0.184], ["N", 0.5, 0.0, 0.184], ["N", 0.6667, 0.3333, 0.184], ["N", 0.8333, 0.6667, 0.184], ["N", 0.8333, 0.1667, 0.184], ["Ga", 0.0, 0.5, 0.2267], ["Ga", 0.1667, 0.8333, 0.2267], ["Ga", 0.0, 0.0, 0.2267], ["Ga", 0.1667, 0.3333, 0.2267], ["Ga", 0.3333, 0.6667, 0.2267], ["Ga", 0.3333, 0.1667, 0.2267], ["Ga", 0.5, 0.5, 0.2267], ["Ga", 0.6667, 0.8333, 0.2267], ["Ga", 0.5, 0.0, 0.2267], ["Ga", 0.6667, 0.3333, 0.2267], ["Ga", 0.8333, 0.6667, 0.2267], ["Ga", 0.8333, 0.1667, 0.2267], ["N", 0.1667, 0.6667, 0.2407], ["N", 0.3333, 1.0, 0.2407], ["N", 0.1667, 0.1667, 0.2407], ["N", 0.3333, 0.5, 0.2407], ["N", 0.5, 0.8333, 0.2407], ["N", 0.5, 0.3333, 0.2407], ["N", 0.6667, 0.6667, 0.2407], ["N", 0.8333, 1.0, 0.2407], ["N", 0.6667, 0.1667, 0.2407], ["N", 0.8333, 0.5, 0.2407], ["N", 0.0, 0.8333, 0.2407], ["N", 1.0, 0.3333, 0.2407], ["H", 0.3333, 1.0, 0.263], ["H", 0.1667, 0.1667, 0.263], ["H", 0.3333, 0.5, 0.263], ["H", 0.5, 0.8333, 0.263], ["H", 0.6667, 0.6667, 0.263], ["H", 0.6667, 0.1667, 0.263], ["H", 0.8333, 0.5, 0.263], ["H", 0.0, 0.8333, 0.263], ["H", 1.0, 0.3333, 0.263], ["O", 0.8347, 0.1817, 0.6561], ["O", 0.3511, 0.8388, 0.7715], ["O", 0.9823, 0.5284, 0.74], ["O", 0.6589, 0.3122, 0.6518], ["O", 0.9235, 0.8686, 0.8195], ["O", 0.4616, 0.679, 0.8608], ["Hf", 0.3694, 0.4941, 0.742], ["Hf", 0.0697, 0.5702, 0.8698], ["O", 0.8125, 0.2314, 0.7126], ["Hf", 0.6514, 0.1666, 0.6807], ["O", 0.6071, 0.2846, 0.7067], ["O", 0.845, 0.6829, 0.9603], ["Hf", 0.3466, 0.2353, 0.858], ["O", 0.2756, 0.2891, 0.7476], ["O", 0.1396, 0.3111, 0.9622], ["O", 0.0547, 0.6965, 0.7828], ["O", 0.3331, 0.0426, 0.8645], ["Hf", 0.1807, 0.1812, 0.9343], ["O", 0.4763, 0.4993, 0.7052], ["Hf", 0.1572, 0.5837, 0.7162], ["O", 0.1981, 0.4104, 0.7074], ["O", 0.2298, 0.5533, 0.7556], ["O", 0.4567, 0.2241, 0.8211], ["Hf", 0.976, 0.1538, 0.8829], ["O", 0.6394, 0.0544, 0.7742], ["Hf", 0.9162, 0.2808, 0.8243], ["O", 0.2326, 0.7449, 0.8948], ["O", 0.7042, 0.881, 0.9549], ["O", 0.9218, 0.9551, 0.765], ["O", 0.1321, 0.1566, 0.8518], ["Hf", 0.9896, 0.7259, 0.7419], ["O", 0.3194, 0.6549, 0.9581], ["O", 0.9794, 0.8639, 0.7063], ["O", 0.5062, 0.9889, 0.7078], ["O", 0.9919, 0.4985, 0.9101], ["O", 0.862, 0.0855, 0.845], ["O", 0.1465, 0.92, 0.7549], ["O", 0.3296, 0.3648, 0.8231], ["O", 0.8926, 0.6836, 0.9042], ["Y", 0.8692, 0.8544, 0.9263], ["Hf", 0.3621, 0.8859, 0.8621], ["Hf", 0.3407, 0.9671, 0.7401], ["O", 0.7025, 0.8904, 0.7039], ["O", 0.8566, 0.2175, 0.9073], ["O", 0.023, 0.4691, 0.8064], ["Y", 0.8515, 0.5314, 0.8037], ["O", 0.3548, 0.2061, 0.9597], ["Hf", 0.7329, 0.5735, 0.871], ["O", 0.7062, 0.3498, 0.7729], ["O", 0.6686, 0.3805, 0.9606], ["O", 0.8168, 0.6529, 0.7675], ["O", 0.1601, 0.3392, 0.653], ["O", 0.5083, 0.9717, 0.8272], ["Hf", 0.3414, 0.4985, 0.6739], ["Hf", 0.1961, 0.6448, 0.7939], ["O", 0.5189, 0.9092, 0.893], ["O", 0.4771, 0.4725, 0.6492], ["Hf", 0.4853, 0.5649, 0.8295], ["Hf", 0.1166, 0.0801, 0.7436], ["O", 0.196, 0.8321, 0.9581], ["Hf", 0.5801, 0.1656, 0.7995], ["O", 0.4996, 0.96, 0.9576], ["O", 0.0245, 0.4676, 0.6841], ["O", 0.7964, 0.5611, 0.7138], ["O", 0.3685, 0.6713, 0.6516], ["O", 0.0324, 0.3736, 0.8604], ["O", 0.7446, 0.2883, 0.8248], ["Hf", 0.6426, 0.8546, 0.8659], ["O", 0.5325, 0.9959, 0.6527], ["Y", 0.6317, 0.4664, 0.681], ["O", 0.2627, 0.0708, 0.7126], ["Y", 0.79, 0.0328, 0.7449], ["O", 0.1778, 0.1238, 0.7886], ["O", 0.125, 0.3044, 0.9097], ["O", 0.0456, 0.0413, 0.9051], ["O", 0.5176, 0.4436, 0.8625], ["O", 0.9003, 0.5626, 0.8527], ["O", 0.7831, 0.9743, 0.8998], ["Hf", 0.5187, 0.8393, 0.6823], ["O", 0.9674, 0.4816, 0.9631], ["O", 0.211, 0.7154, 0.8382], ["O", 0.3845, 0.6523, 0.8042], ["O", 0.6432, 0.8178, 0.7645], ["O", 0.6937, 0.5989, 0.8228], ["Hf", 0.8504, 0.5384, 0.9343], ["O", 0.9889, 0.9826, 0.6541], ["Hf", 0.5222, 0.2753, 0.9282], ["Hf", 0.5244, 0.8536, 0.7926], ["O", 0.1871, 0.7769, 0.7171], ["O", 0.167, 0.8311, 0.6533], ["O", 0.3808, 0.6696, 0.7057], ["O", 0.6782, 0.4394, 0.9064], ["O", 0.7163, 0.7372, 0.8803], ["Hf", 0.7779, 0.3891, 0.7328], ["O", 0.9971, 0.1314, 0.7157], ["O", 0.8304, 0.182, 0.9601], ["O", 0.0356, 0.015, 0.9598], ["O", 0.2937, 0.134, 0.6518], ["O", 0.7951, 0.6713, 0.6552], ["Hf", 0.0158, 0.0675, 0.8149], ["O", 0.9465, 0.1803, 0.7915], ["O", 0.35, 0.2432, 0.904], ["O", 0.6609, 0.8277, 0.652], ["O", 0.5801, 0.1484, 0.9184], ["Hf", 0.685, 0.0449, 0.9283], ["Hf", 0.0024, 0.2781, 0.6864], ["Hf", 0.9977, 0.3457, 0.9364], ["O", 0.6487, 0.8134, 0.8214], ["Hf", 0.8269, 0.8424, 0.6784], ["O", 0.4312, 0.1398, 0.7668], ["Hf", 0.3748, 0.2836, 0.7869], ["Hf", 0.1621, 0.9772, 0.6759], ["O", 0.4814, 0.4935, 0.7763], ["Hf", 0.7721, 0.7759, 0.7905], ["Hf", 0.3274, 0.8055, 0.9356]]}, "definitions": "The barrier for holes is the channel's valence edge less the insulator's, and that for electrons is the insulator's conduction edge less the channel's. By our own rule, the glass's valence edge passes over one filled level for every 20 anions, which in oxides usually puts it 0.2 to 0.7 eV under the highest, and with nitrogen can put it further. Its conduction edge passes over up to as many empty levels that are spread over fewer than ten atoms.", "notes_on_the_results": {"known_limit": "Against 12 measured cases on GaN and SiC, ten of this method's conduction edges were within about 0.8 eV, as often high as low. MgO's was about 3 eV too low, and that of an oxide of Al and Ti 1.5 eV too high. So a change in the barrier for electrons between insulators was no better than predicting none. "}, "run_times": ["r²SCAN and HSE06 on the channel's crystal (4 atoms): 11 s on 16 vCPUs (Intel Xeon).", "melt, quench and vibrations of the glass with PET-MAD, 6 runs (106 atoms): 2,317 to 2,906 s each on 4 vCPUs (AMD EPYC).", "r²SCAN relaxation of the glass in the DFT code, 6 runs (106 atoms): 122 to 735 s each on 16 vCPUs (AMD EPYC, Intel Xeon).", "levels of the glass in the DFT code, once with HSE06 and twice with dielectric-dependent PBE0, 6 runs (106 atoms): 489 to 1,132 s each on 16 vCPUs (AMD EPYC, Intel Xeon).", "melt and quench of the insulator on the channel with PET-MAD, 10 runs (283 atoms): 680 to 2,618 s each on 16 vCPUs (AMD EPYC, Intel Xeon).", "r²SCAN relaxation of the stack in the DFT code, 10 runs (373 atoms): 371 to 1,405 s each on 16 vCPUs (AMD EPYC, Intel Xeon)."]}